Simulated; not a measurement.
{"formula": "Co4Ni4Pt", "space_group": "I4/mmm", "property": "relaxed structure and formation energy", "method": {"name": "r²SCAN", "program": "dft", "known_error": "On magnetic metals in our tests, it missed measured formation enthalpies by 0.08 eV per atom and volumes by 2% on average. Its competing phases and elements may have used any of our builds. Put on one zero, their energies agreed within 0.13 meV per atom in nine of ten, but about one magnetic run in fifty ended in another state."}, "notes": ["A learned potential took the relaxation's first steps, and DFT finished it. No distortion of lower symmetry was looked for, except any that an order of spins or orbitals brings, so the crystal may be unstable against one.", "The values with spin–orbit coupling rest on a further run, with no atom moved and the spins started along c. All the others leave it out.", "The hull is built from a list of measured and predicted phases of these elements, in the same method. Most of those were relaxed by a learned potential and then loosely by DFT, which in a few left the potential's cell as it was.", "In our tests the cohesive energies of 22 transition metals missed by 0.4 eV per atom on average, and a compound carries its elements' errors in proportion.", "The states at the Fermi level are averaged over about 0.1 eV.", "The formation energy is relative to ferromagnetic fcc Co (lower in r²SCAN than its usual form), ferromagnetic fcc Ni and fcc Pt.", "Our list of phases has no other structure of this formula, so none was compared.", "r²SCAN puts the magnetic metals Cr, Fe and Co too low in energy beside many of their compounds, so one that has been made can seem unstable, most of all where that element is among its competing phases. In our tests, the formation energies of CoSb, Co₂P, Zr₂Co, HfCo₂, FeGe, FeSi and Cr₃Si lay about 0.1 to 0.2 eV per atom above measured ones, but those of Pt's alloys with Cr or Fe (CrPt₃, FePt, FePt₃ and Fe₃Pt) lay about as far below.", "r²SCAN can give a metal moments that are too large, or that the real one lacks, and can choose the wrong order."], "values": {"formation_energy_eV_per_atom": -0.044, "energy_above_hull_meV_per_atom": 19, "cohesive_energy_eV_per_atom": 4.84, "band_gap_eV": 0.0, "states_at_fermi_level_per_eV_per_atom": 0.79, "unenhanced_sommerfeld_coefficient_mJ_per_K2_per_mol_of_atoms": 1.86, "density_g_per_cm3": 10.97, "volume_Å3_per_atom": 11.2, "magnetic_order": "ferromagnetic", "kind_of_order_is_decided_in_this_method": true, "net_moment_μB_per_formula_unit": 10.69, "formation_energy_with_spin_orbit_eV_per_atom": -0.042, "band_gap_with_spin_orbit_eV": 0.0, "states_at_fermi_level_with_spin_orbit_per_eV_per_atom": 0.8, "dimensions_of_bonding": 3, "is_polar": false, "nearest_neighbours_Å": {"Co–Co": 2.38, "Ni–Ni": 2.43, "Ni–Pt": 2.56}, "neighbours": {"Co": "5 Co (1 at 2.38 and 4 at 2.45 Å), 6 Ni (2 at 2.47 and 4 at 2.55 Å) and 1 Pt at 2.57 Å [cuboctahedron]", "Ni": "4 Ni (2 at 2.43 and 2 at 2.59 Å), 6 Co (2 at 2.47 and 4 at 2.55 Å) and 2 Pt at 2.56 Å [cuboctahedron]", "Pt": "8 Ni at 2.56 Å and 4 Co at 2.57 Å [cuboctahedron]"}, "shortest_distances_of_other_pairs_Å": {"Pt–Pt": 3.57}, "lowest_mixture_of_other_formulas": [{"formula": "Co2NiPt", "space_group": "Cmcm", "share_of_atoms": 0.444, "formation_energy_eV_per_atom": -0.117, "structure_is_from": "our own calculations"}, {"formula": "CoNi", "space_group": "Pmma", "share_of_atoms": 0.413, "formation_energy_eV_per_atom": -0.024, "structure_is_from": "our own calculations"}, {"formula": "CoNi8", "space_group": "I4/mmm", "share_of_atoms": 0.143, "formation_energy_eV_per_atom": -0.007, "structure_is_from": "Alexandria"}], "energy_above_that_mixture_meV_per_atom": 19}, "structure": {"cell": {"a": 7.514, "c": 3.57}, "sites": [["Co", "8i", 0.3419, 0, 0], ["Ni", "8h", 0.3278, 0.3278, 0], ["Pt", "2a", 0, 0, 0]], "relaxed_in": "r²SCAN", "before_relaxation": {"source": "a calculated one from the Alexandria database", "space_group": "I4/mmm", "cell": {"a": 7.608, "c": 3.57}, "sites": [["Co", "8i", 0.3412, 0, 0], ["Ni", "8h", 0.3281, 0.3281, 0], ["Pt", "2a", 0, 0, 0]]}}, "notes_on_the_results": {"notes": ["The relaxed crystal is itself among the listed phases, one from Alexandria."]}, "run_times": {"relaxation_and_ground_state": ["The learned potential PET-OMat, first guess at the structure, which DFT may not use (9 atoms): 10 s on 4 vCPUs (AMD EPYC).", "r²SCAN single point, 12 runs: from 7 s (9 atoms, 81 k-points, spin-polarised) to 44 s (9 atoms, 320 k-points, spin-polarised, light settings) on 4 vCPUs (AMD EPYC), summing to 3.9 min.", "r²SCAN single point, 5 runs (spin-polarised): from 15 s (18 atoms, 160 k-points, light settings) to 34 s (18 atoms, 180 k-points, light settings) on 16 vCPUs (AMD EPYC), summing to 1.9 min.", "r²SCAN relaxation, 4 runs (spin-polarised): from 12 s (9 atoms, 375 k-points, 8 steps) to 64 s (36 atoms, 96 k-points, 8 steps) on 16 vCPUs (AMD EPYC), summing to 2.3 min.", "r²SCAN single point with band energies (9 atoms, 1,029 k-points, bands at 229 k-points, spin-polarised): 30 s on 16 vCPUs (AMD EPYC).", "r²SCAN single point with density of states (9 atoms, 192 k-points, 1,536-point k-mesh for the density of states, spin-polarised): 11 s on 16 vCPUs (AMD EPYC).", "r²SCAN+SOC single point with density of states (9 atoms, 192 k-points, 1,536-point k-mesh for the density of states): 29 s on 16 vCPUs (AMD EPYC).", "Together these used 1.7 vCPU-hours."]}}